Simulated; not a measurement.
{"formula": "FrLiCdS2", "space_group": "I-4m2", "property": "orbital make-up of the electronic states", "method": {"name": "r²SCAN+rVV10, with Löwdin's projections of the states", "program": "our DFT code", "known_error": "In our tests on 61 crystals, our DFT code and VASP agreed within 0.05 eV on a centre and 1 point on a share nine times in ten, but another choice of orbitals often changes a share by 10 to 60% of itself, and typically moves a centre by 0.1 eV, or by 0.3 for an early metal's d and 0.7 for a metal's p."}, "notes": ["Our DFT code projects the states on free atoms' orbitals, made orthogonal by Löwdin's method, and our own script averages over energy, so counts and shares are approximate.", "A shell's centre is the mean energy of the middle 80% of its filled states, over all its element's atoms, and its marks are the means around their 10% and 90% points. Its count includes its share of the bonds, so a formally empty shell has one too.", "In our tests against measurement (in arXiv:1505.05245 and arXiv:2007.11150), r²SCAN put the d states of Zn and Cd 1.6 to 3.2 eV too high.", "Energies are from the valence-band top, and states are counted down to −17 eV. A shell may have gaps between its marks, so its centre is a mean and needn't be a level. Weight in a distant band can pull a mark far out, and the centre too.", "The shares of the highest filled and the lowest empty state are means over any states that are degenerate with them. Those within 0.3 eV can differ, since a flatter band nearby can outweigh that state.", "The values leave out spin–orbit coupling.", "The remaining notes are on the crystal's structure and ground state.", "Nearly all the compounds of Fr from which the hull is built are copies of like elements' compounds, so a missing competing phase is likelier than usual.", "The gap in r²SCAN+rVV10 is typically 20 to 30% too narrow, by our tests."], "caution": "Some of these results are doubtful; see the notes after them.", "structure": {"cell": {"a": 4.254, "c": 14.328}, "sites": [["Fr", "2a", 0, 0, 0], ["Li", "2c", 0, 0.5, 0.25], ["Cd", "2d", 0, 0.5, 0.75], ["S", "4e", 0, 0, 0.3475]], "relaxed_in": "r²SCAN+rVV10", "starting_structure": "a guess, made by putting other elements into another crystal's structure, with its cell estimated from like compounds, by learned potentials and a fit to DFT's volumes"}, "values": {"filled_shells": {"Cd 4d": {"electrons_per_atom": 10.0, "centre_eV": -7.58, "lower_mark_eV": -7.8, "upper_mark_eV": -7.1}, "S 3p": {"electrons_per_atom": 5.3, "centre_eV": -1.38, "lower_mark_eV": -3.7, "upper_mark_eV": -0.4}}, "shares_within_0.3_eV_of_the_valence_band_top_percent": {"S 3p": 94, "Cd 4d": 4, "the rest": 3}, "shares_within_0.3_eV_of_the_conduction_band_bottom_percent": {"S 3p": 14, "the rest": 86}, "shares_of_the_highest_filled_state_percent": {"S 3p": 93, "Cd 4d": 4, "the rest": 3}, "shares_of_the_lowest_empty_state_percent": {"S 3p": 9, "the rest": 90}}, "ground_state": {"method": "r²SCAN+rVV10", "program": "our DFT code", "energy_above_hull_meV_per_atom": 0, "magnetic_order": "none"}, "notes_on_the_results": {"notes": ["The rest of the states lies in shells that aren't named, such as most elements' outer s, or in no orbital, as between the atoms. At the conduction-band bottom it is so large that the named shells are a poor description. Most metals' empty p shells aren't projected on, so their neighbours' counts and shares take in part of that weight."]}, "run_times": {"this_property": ["Our DFT code, r²SCAN+rVV10 single point with density of states (5 atoms, 6×6×6 k-mesh, 14×14×14 k-mesh for the density of states): 22 s on 16 vCPUs (Intel Xeon)."]}}